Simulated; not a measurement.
{"formula": "Sc2Zr3Co2", "space_group": "C2/m", "property": "magnetic moments under pressure", "method": {"name": "r²SCAN, from cells of slightly less and more volume with the shape and atoms relaxed, at 0 K", "program": "dft", "known_error": "In our tests of r²SCAN on three strongly magnetic metals, the net moment's fall with pressure was within 12% of the measured one in two of them, but three times too small in YFe₂, and in 29 crystals whose d ln m/d ln V was 1 or more, another meta-GGA found no magnetic order in half, and typically differed by a factor of two in the rest."}, "notes": ["The remaining notes are on the crystal's structure and ground state.", "r²SCAN puts the magnetic metals Cr, Fe and Co too low in energy beside many of their compounds, so one that has been made can seem unstable, most of all where that element is among its competing phases.", "r²SCAN can give a metal moments that are too large, or that the real one lacks, and can choose the wrong order."], "values": {"log_moment_slope_with_log_volume": 2.23, "hydrostatic_bulk_modulus_GPa": 89.2}, "structure": {"cell": {"a": 11.267, "b": 3.284, "c": 8.291, "beta": 115.37}, "sites": [["Sc", "4i", 0.3426, 0, 0.1893], ["Zr", "2a", 0, 0, 0], ["Zr", "4i", 0.1163, 0, 0.4383], ["Co", "4i", 0.3289, 0, 0.7639]], "relaxed_in": "r²SCAN", "starting_structure": "a calculated one from the Alexandria database"}, "ground_state": {"method": "r²SCAN", "program": "dft", "energy_above_hull_meV_per_atom": 61, "magnetic_order": "antiferromagnetic"}, "notes_on_the_results": {"notes": ["With 2% less and more volume (steps of 0.02 in ln V), and the shape and atoms relaxed, in the same magnetic order, the pressure changes by +1.85 and −1.72 GPa, which is a bulk modulus of 89.2 GPa. Each 1% of volume changes a by 0.37%, b by 0.30% and c by 0.35%, and the angles too.", "The integral of the spin density's size, which is 0.52 μB per atom, changes by −4.57% when squeezed and by +4.36% when stretched, so d ln m/d ln V is 2.23."]}, "run_times": {"this_property": ["r²SCAN relaxation in a fixed cell, 9 runs (14 atoms, 405 k-points, spin-polarised): from 1.7 min (3 steps) to 9.2 min (4 steps) on 16 vCPUs, summing to 30 min."]}}